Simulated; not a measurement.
{"formula": "Tl4CaPu3O12", "space_group": "Im-3m", "property": "effective masses", "method": {"name": "r²SCAN without spin–orbit coupling or phonons, as the bare bands' conductivity masses, averaged over each edge's carriers at 300 K", "program": "The DFT code and BoltzTraP2 26.3.1", "known_error": "We have no test on magnets or on bands as narrow as its electrons', whose masses depend strongly on the functional, and whose real carriers often hop as small polarons."}, "notes": ["The distance to the next band is the least at one k-point, among the states within 0.1 eV of the edge.", "A density-of-states mass is that of one band with both spins which would hold as many carriers.", "The moments are held in their order, which a real crystal may have lost at 300 K. Another order, even of nearly the same energy, can halve or double a heavy mass.", "The calculated cell is nearly 4 copies of a smaller one. That folds the bands, so the next band can be the same one, brought from another wavevector.", "In reality an actinide's 5f bands are much changed by spin–orbit coupling and by correlation, which are left out, so the figures for any edge that is made of them are only a rough guide.", "The remaining notes are on the crystal's structure and ground state.", "A partly filled 5f shell has several states in r²SCAN, and a calculation can end in one that is up to 0.1 eV per atom above the lowest, with another gap and another ranking of the magnetic orders.", "r²SCAN puts the filled 5f levels of plutonium too high and the empty ones too low, so the real gap may be much wider than r²SCAN's, as it was by 1.5 to 2 eV in our tests of three dioxides.", "The ground state's two gaps alone don't show whether spin–orbit coupling has inverted the bands.", "With spin–orbit coupling a gap in r²SCAN is usually too narrow, unless the bands are inverted, so it needn't be nearer the real one than the gap without.", "r²SCAN can choose the wrong magnetic order, or give one to a crystal that really has none."], "caution": "Some of these results are doubtful; see the notes after them.", "structure": {"cell": {"a": 8.597}, "sites": [["Tl", "8c", 0.25, 0.25, 0.25], ["Ca", "2a", 0, 0, 0], ["Pu", "6b", 0, 0.5, 0.5], ["O", "12d", 0.25, 0, 0.5], ["O", "12e", 0.2772, 0, 0]], "relaxed_in": "r²SCAN", "starting_structure": "a calculated one from the Alexandria database"}, "values": {"electron_mass_mₑ": 3.3, "electron_density_of_states_mass_mₑ": 6.7, "effective_density_of_conduction_states_at_300_K_per_cm3": 4.4e+20, "distance_to_the_next_conduction_band_of_its_spin_eV": 0.0, "distance_to_the_conduction_bottom_of_the_other_spin_eV": 1.09, "hole_mass_mₑ": 1.5, "hole_density_of_states_mass_mₑ": 1.4, "effective_density_of_valence_states_at_300_K_per_cm3": 4.1e+19, "distance_to_the_next_valence_band_of_its_spin_eV": 0.22, "distance_to_the_valence_top_of_the_other_spin_eV": 0.78}, "ground_state": {"method": "r²SCAN", "program": "dft", "energy_above_hull_meV_per_atom": 69, "magnetic_order": "ferromagnetic"}, "notes_on_the_results": {"notes": ["Spin–orbit coupling, which is left out, takes much of r²SCAN's gap, so the real masses may be far from these, and even several times lighter.", "The gap of these bands, 0.42 eV, is well under HSE06's, 1.97, so their edges may be other states than the real ones, or have other shapes.", "The remaining notes are on the crystal's structure and ground state.", "The ground state's moments on plutonium are the spins alone, without the orbital moments that spin–orbit coupling brings. The real moments on plutonium, and their order, may be quite different, or they may vanish."]}, "run_times": {"this_property": ["r²SCAN single point with band energies, 7 runs (20 atoms, 256 k-points, spin-polarised): from 35 s (bands at 1 k-point) to 1.9 min (bands at 320 k-points) on 16 vCPUs, summing to 7.5 min.", "BoltzTraP2, band interpolation and Boltzmann transport (20 atoms, 9 bands, 323 irreducible k-points): 14 s on 4 vCPUs (AMD EPYC).", "Together these used 2.0 vCPU-hours."]}}